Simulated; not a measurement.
{"formula": "CrVF5", "space_group": "C2/c", "property": "orbital make-up of the electronic states", "method": {"name": "r²SCAN+U (U = 1 eV on Cr and 1 eV on V), with Löwdin's projections of the states", "program": "our DFT code", "known_error": "In our tests on eleven compounds of Cr to Ni, VASP's U, which acts on other orbitals than our DFT code's, gave the d states 1 to 9 points more of the valence edge, in one made the lowest empty state another band's, and moved the d states' centre up by up to 0.4 eV and the anion's p down by up to 0.6 in the five where those were compared, while another choice of orbitals often changes a share by 10 to 60% of itself."}, "notes": ["Our DFT code projects the states on free atoms' orbitals, made orthogonal by Löwdin's method, and our own script averages over energy, so counts and shares are approximate.", "A shell's centre is the mean energy of the middle 80% of its filled states, over all its element's atoms, and its marks are the means around their 10% and 90% points. Its count includes its share of the bonds, so a formally empty shell has one too.", "What a shell has below the lowest energy that is counted, as in the 2s bands of N, O and F, is left out, so its count can be short.", "Energies are from the valence-band top, and states are counted down to −12 eV. A shell may have gaps between its marks, so its centre is a mean and needn't be a level. Weight in a distant band can pull a mark far out, and the centre too.", "The U lowers the filled states of the shell that it acts on and raises the empty ones, so these figures depend on its size.", "The shares of the highest filled and the lowest empty state are means over any states that are degenerate with them. Those within 0.3 eV can differ, since a flatter band nearby can outweigh that state.", "The rest of the states lies in shells that aren't named, such as most elements' outer s, or in no orbital, as between the atoms. Most metals' empty p shells aren't projected on, so their neighbours' counts and shares take in part of that weight.", "The remaining notes are on the crystal's structure and ground state.", "In our tests on five chlorides and bromides, the gap in r²SCAN with a U was up to 1.5 eV too narrow. We have tested no fluoride, whose gap may be several eV too narrow.", "r²SCAN+U can choose the wrong magnetic order, or give one to a crystal that really has none."], "caution": "The crystal's structure or ground state is in some doubt; see the notes after the results.", "values": {"filled_shells": {"Cr 3d": {"electrons_per_atom": 4.2, "centre_eV": -1.51, "lower_mark_eV": -6.4, "upper_mark_eV": -0.2}, "V 3d": {"electrons_per_atom": 2.9, "centre_eV": -3.57, "lower_mark_eV": -7.7, "upper_mark_eV": -1.3}, "F 2p": {"electrons_per_atom": 5.6, "centre_eV": -6.2, "lower_mark_eV": -7.7, "upper_mark_eV": -4.9}}, "shares_within_0.3_eV_of_the_valence_band_top_percent": {"Cr 3d": 82, "F 2p": 12, "V 3d": 4, "the rest": 3}, "shares_within_0.3_eV_of_the_conduction_band_bottom_percent": {"V 3d": 85, "F 2p": 12, "Cr 3d": 2, "the rest": 2}, "shares_of_the_highest_filled_state_percent": {"Cr 3d": 84, "F 2p": 14, "the rest": 2}, "shares_of_the_lowest_empty_state_percent": {"V 3d": 84, "F 2p": 12, "Cr 3d": 2, "the rest": 2}}, "structure": {"cell": {"a": 8.603, "b": 6.305, "c": 7.544, "beta": 116.8}, "sites": [["Cr", "4e", 0, 0.4599, 0.25], ["V", "4a", 0, 0, 0], ["F", "4e", 0, 0.1135, 0.25], ["F", "8f", 0.0255, 0.2925, 0.9555], ["F", "8f", 0.2466, 0.0388, 0.6367]], "relaxed_in": "r²SCAN+U (U = 1 eV on Cr and 1 eV on V)", "starting_structure": "a calculated one from the Alexandria database"}, "ground_state": {"method": "r²SCAN+U", "program": "our DFT code", "energy_above_hull_meV_per_atom": 68, "magnetic_order": "antiferromagnetic"}, "notes_on_the_results": {"notes": ["The remaining notes are on the crystal's structure and ground state.", "Another structure of this formula, one built by analogy in space group C2/c too but with its atoms arranged differently, lies 12 meV per atom below the crystal.", "The electrons with a U may settle in several states, and this is the lowest that a search found in this cell."]}, "run_times": {"this_property": ["Our DFT code, r²SCAN+U single point with density of states (28 atoms, 100 k-points, 576-point k-mesh for the density of states, spin-polarised): 82 s on 16 vCPUs (AMD EPYC)."]}}